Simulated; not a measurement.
{"property": "core-level binding energies and their shifts (XPS)", "surface": "bare Ir(111)", "species": "Al(NMe2)3 (tris(dimethylamido)aluminium), adsorbed whole. Its Al is bonded to 1 Ir of the surface; 2 of its N are each bonded to 1 Ir of the surface.", "structure_from": "r²SCAN+rVV10 in our DFT code relaxed it, after a search with a learned potential. It's the lowest structure found in which the adsorbate stays whole, and its reactions, which may lead lower, weren't searched for. In that functional it lies at -3.92 eV from the clean slab and the free adsorbate.", "series": ["Core levels after adsorption of compounds of Al on bare Ir(111), changing the ligands", "Core levels after adsorption of Al(NMe2)3 on the close-packed faces of bare metals, changing the metal"], "slab": "The slab was cut from the bulk crystal, with 4 atomic layers. The lowest 2 are held at the bulk's places. Here its cell has 64 Ir, Al, 6 C, 3 N and 18 H in all, on 1.02 nm², which makes 0.98 of the added species per nm².", "definition": "A binding energy is the energy that takes one electron out of that atom's core shell, with the other electrons relaxed and the nuclei held, as in the main line of an X-ray photoelectron spectrum (XPS). It counts from the Fermi level. For a shift from a gas, the clean face's work function is added. A shift is this line less the other, so that a positive one is a higher binding energy. Its initial-state part is the change in the depth of the shell's Kohn–Sham level without a hole, and its final-state part is the rest, which is negative where the hole is better screened. Satellites, multiplets and vibrations are left out.", "method": "Plane-wave PAW DFT in VASP 6.6.1, in r²SCAN, RPBE and PBEsol, all on that one structure, with a cutoff of 450 eV, real-space projectors, Gaussian smearing of 0.15 eV, a shifted 3×3 mesh, and the Coulomb kernel cut off across the vacuum. The PAW files are Ir, Al_GW, C, N_GW and H. Each energy is the difference of two self-consistent total energies, with and without the hole (ΔSCF). The hole is spherical and has no spin, and the rest of the core is frozen. The runs have no spin. The electron goes to the Fermi level. Our own classical correction, for a charge and its mirror image with the calculated dipole, takes out the repulsion of the hole's periodic images. Charges are Bader's, from critic2, and count the hole's own. They're only a rough guide to a shift, since a hole makes its atom's basin swell, and the border between two atoms of one element moves easily. So a species' gain of Bader electrons overstates what the hole draws from the slab, most of all where its atom is bonded to the surface. A bond here is a distance within about 0.4 Å of the sum of two covalent radii.", "scale": "The calculation gives only differences, so each functional is made to match one measured line of each element, which no shift depends on: Al 2p3/2 at 72.7 eV from the Fermi level in aluminium (as given by Preobrajenski et al., 2021); N 1s at 405.52 eV in NH3 gas (as given by Jana and Herbert, 2023); C 1s at 290.84 eV in CH4 gas (as given by Wang and Chong, 2025); Ir 4f7/2 at 60.8 eV from the Fermi level in iridium (as given by the X-Ray Data Booklet).", "known_errors": "Our lab check was on faces of metals, clean and with atoms or small molecules. r²SCAN missed 19 measured shifts of the substrate's own top atoms by 0.07 eV on average, or 20% of their mean size (RPBE by 0.06 eV and PBEsol by 0.06 eV), and by 0.1 at most, and had the right sign in 15 of the 15 of 0.2 eV or more. It missed 34 binding energies by 0.20 eV on average, or 0.05% (RPBE by 0.26 eV and PBEsol by 0.27 eV), and by 0.7 at most. In a change of those from one species or surface to another it missed by 0.29 eV, or 23% of the changes' mean size. That met our own marks. It had no case like this one, with such a species on this sort of substrate, so these values' errors may be larger. The scale of Al is set in a metallic crystal, and carries over to other materials less well. On such scales r²SCAN's binding energies of gases were off from measurements by -0.1 to +0.1 eV for Sn, -1.2 to -0.3 eV for Ti, -1.1 to -0.3 eV for Cr, +0.3 to +0.4 eV for Fe and +0.2 to +0.9 eV for Co (at most 0.3%), and no other element was tested. A distance between such a line and another element's has that error too, and shifts between like compounds should be surer. On the molecules by which we chose the PAW files, r²SCAN's shifts differed on average from those of all-electron PySCF, whose whole core relaxes, by 0.15 eV for Al (6%; 6 molecules; 0.09 eV in the final-state part alone), 0.04 eV for N (1%; 8 molecules; 0.02 eV in the final-state part alone) and 0.05 eV for C (1%; 10 molecules; 0.03 eV in the final-state part alone). No all-electron calculation has tested the frozen core of Ir. In tests on Al, Cu or Ru, a line moved by 0.02 eV on average and 0.07 at most with the holes twice as far apart, at the same coverage (6 holes, in PBEsol); by 0.01 eV on average and 0.02 at most with a finer k-mesh (6 holes, in PBEsol); by 0.04 eV on average and 0.14 at most with a cutoff of 600 eV and exact projectors (6 holes, in r²SCAN). At the top of a tall species the holes' distance moved one by 0.11 eV. No thicker slab of a metal was tested. No shift of a surface species from a free molecule was checked against measurements, and such a one also has the error of the face's vacuum level. The lines are for this coverage, and include the field of the species in the other cells. In three PBEsol tests outside metals, a quarter of the coverage moved a line by 0.14 to 0.37 eV, or 14 to 27% of the species' change to the vacuum level. A line also depends on its structure: bonds 0.02 Å shorter moved one molecule's Hf 4f by 0.22 eV.", "substrate": {"about": "Its own lines are of a hole in a supercell of 64 atoms of the bulk crystal, at the slab's calculated lattice. The scales' crystals have lattices of their own, so even a pure metal's line can differ a little from the one that sets its scale.", "binding_energy_eV": {"Ir 4f7/2": {"r²SCAN": 60.81, "RPBE": 60.81, "PBEsol": 60.81}}, "clean_face's_work_function_eV": {"r²SCAN": 5.56, "RPBE": 5.35, "PBEsol": 5.64}, "work_function_with_the_species_in_r²SCAN_eV": 4.24}, "lines": [{"line": "Al 2p3/2", "atom": "Al1", "which_is": "Al in Al(NMe2)3, bonded to 3 N, and to Ir of the surface", "atoms_like_it_with_itself": 1, "bond_lengths_ang": {"N": [1.81, 1.93, 1.93], "surface Ir": [2.5]}, "height_over_the_clean_face's_outermost_heavy_atom_ang": 2.2, "binding_energy_eV": {"r²SCAN": 72.46, "RPBE": 72.52, "PBEsol": 72.4}, "shifts": [{"from": "free Al(NMe2)3's Al bonded to 3 N", "eV": {"r²SCAN": -0.65, "RPBE": -0.73, "PBEsol": -0.51}, "initial-state_part_in_r²SCAN_eV": 1.77, "final-state_part_in_r²SCAN_eV": -2.42}], "in_r²SCAN": {"bader_charge_without_and_with_the_hole_e": [2.35, 2.19], "species'_gain_of_bader_electrons_with_the_hole": 1.1, "correction_for_the_hole's_images_already_included_eV": -0.01}}, {"line": "N 1s", "atom": "N2", "which_is": "N in Al(NMe2)3, bonded to 2 C and Al, and to Ir of the surface", "atoms_like_it_with_itself": 2, "bond_lengths_ang": {"C": [1.47, 1.47], "Al": [1.93], "surface Ir": [2.17]}, "height_over_the_clean_face's_outermost_heavy_atom_ang": 2.3, "binding_energy_eV": {"r²SCAN": 398.27, "RPBE": 398.34, "PBEsol": 398.49}, "shifts": [{"from": "free Al(NMe2)3's N bonded to 2 C and Al", "eV": {"r²SCAN": 0.4, "RPBE": 0.32, "PBEsol": 0.54}, "initial-state_part_in_r²SCAN_eV": 3.11, "final-state_part_in_r²SCAN_eV": -2.71}], "in_r²SCAN": {"bader_charge_without_and_with_the_hole_e": [-1.3, -1.24], "species'_gain_of_bader_electrons_with_the_hole": 0.62, "correction_for_the_hole's_images_already_included_eV": -0.02}}, {"line": "C 1s", "atom": "C3", "which_is": "C in Al(NMe2)3, bonded to 3 H and N", "atoms_like_it_with_itself": 1, "bond_lengths_ang": {"H": [1.09, 1.1, 1.1], "N": [1.44]}, "height_over_the_clean_face's_outermost_heavy_atom_ang": 3.7, "binding_energy_eV": {"r²SCAN": 284.66, "RPBE": 284.72, "PBEsol": 284.65}, "shifts": [{"from": "free Al(NMe2)3's C bonded to 3 H and N", "eV": {"r²SCAN": -0.82, "RPBE": -0.9, "PBEsol": -0.74}, "initial-state_part_in_r²SCAN_eV": 0.89, "final-state_part_in_r²SCAN_eV": -1.71}], "in_r²SCAN": {"bader_charge_without_and_with_the_hole_e": [0.41, -0.74], "species'_gain_of_bader_electrons_with_the_hole": 0.45, "correction_for_the_hole's_images_already_included_eV": -0.15}}, {"line": "C 1s", "atom": "C4", "which_is": "C in Al(NMe2)3, bonded to 3 H and N", "atoms_like_it_with_itself": 5, "bond_lengths_ang": {"H": [1.09, 1.1, 1.1], "N": [1.47]}, "height_over_the_clean_face's_outermost_heavy_atom_ang": 2.9, "binding_energy_eV": {"r²SCAN": 284.94, "RPBE": 284.96, "PBEsol": 284.91}, "shifts": [{"from": "free Al(NMe2)3's C bonded to 3 H and N", "eV": {"r²SCAN": -0.55, "RPBE": -0.66, "PBEsol": -0.48}, "initial-state_part_in_r²SCAN_eV": 1.72, "final-state_part_in_r²SCAN_eV": -2.27}], "in_r²SCAN": {"bader_charge_without_and_with_the_hole_e": [0.35, -0.79], "species'_gain_of_bader_electrons_with_the_hole": 0.51, "range_of_the_like_atoms'_initial-state_shifts_from_this_one_eV": [-0.36, 0.01], "correction_for_the_hole's_images_already_included_eV": -0.04}}, {"line": "N 1s", "atom": "N5", "which_is": "N in Al(NMe2)3, bonded to 2 C and Al", "atoms_like_it_with_itself": 1, "bond_lengths_ang": {"C": [1.44, 1.44], "Al": [1.81]}, "height_over_the_clean_face's_outermost_heavy_atom_ang": 3.7, "binding_energy_eV": {"r²SCAN": 397.03, "RPBE": 397.11, "PBEsol": 397.22}, "shifts": [{"from": "free Al(NMe2)3's N bonded to 2 C and Al", "eV": {"r²SCAN": -0.84, "RPBE": -0.91, "PBEsol": -0.73}, "initial-state_part_in_r²SCAN_eV": 0.93, "final-state_part_in_r²SCAN_eV": -1.77}], "in_r²SCAN": {"bader_charge_without_and_with_the_hole_e": [-1.48, -1.28], "species'_gain_of_bader_electrons_with_the_hole": 0.51, "correction_for_the_hole's_images_already_included_eV": -0.16}}, {"line": "Ir 4f7/2", "atom": "Ir6", "which_is": "surface Ir bonded to 9 Ir, and to Al of the species", "atoms_like_it_with_itself": 1, "bond_lengths_ang": {"Ir": "2.68 to 2.79", "species Al": [2.5]}, "height_over_the_clean_face's_outermost_heavy_atom_ang": 0.0, "binding_energy_eV": {"r²SCAN": 60.28, "RPBE": 60.29, "PBEsol": 60.3}, "shifts": [{"from": "the substrate's own line", "eV": {"r²SCAN": -0.52, "RPBE": -0.52, "PBEsol": -0.51}, "initial-state_part_in_r²SCAN_eV": -0.63, "final-state_part_in_r²SCAN_eV": 0.11}], "in_r²SCAN": {"bader_charge_without_and_with_the_hole_e": [-0.57, -0.67], "correction_for_the_hole's_images_already_included_eV": 0.0}}, {"line": "Ir 4f7/2", "atom": "Ir7", "which_is": "surface Ir bonded to 9 Ir, and to N of the species", "atoms_like_it_with_itself": 2, "bond_lengths_ang": {"Ir": "2.69 to 2.82", "species N": [2.17]}, "height_over_the_clean_face's_outermost_heavy_atom_ang": 0.1, "binding_energy_eV": {"r²SCAN": 60.68, "RPBE": 60.67, "PBEsol": 60.68}, "shifts": [{"from": "the substrate's own line", "eV": {"r²SCAN": -0.13, "RPBE": -0.14, "PBEsol": -0.13}, "initial-state_part_in_r²SCAN_eV": -0.23, "final-state_part_in_r²SCAN_eV": 0.1}], "in_r²SCAN": {"bader_charge_without_and_with_the_hole_e": [0.06, -0.09], "correction_for_the_hole's_images_already_included_eV": 0.0}}], "agreement_of_the_functionals": {"shifts_whose_sign_they_agree_on": 7, "shifts_whose_sign_they_disagree_on": 0, "their_mean_span": "0.14 eV, or 25% of the shifts' mean size"}, "clean_face's_top_atoms'_binding_energies_in_r²SCAN_eV": ["Ir bonded to 9 Ir, 0.0 Å deep: 60.34", "Ir bonded to 12 Ir, 2.2 Å deep: 60.96"], "structure": {"about": "In Å, with z along the outward normal. The atoms with lines are numbered, and the rest of the species and the slab's nearest atoms follow.", "cell_ang": [[10.844, 0.0, 0.0], [-5.422, 9.391, 0.0], [0.0, 0.0, 23.0]], "atoms": ["Al1 0.00 0.00 0.00", "N2 -0.20 1.92 0.06", "C3 2.21 -1.21 1.50", "C4 -2.96 -0.22 0.69", "N5 0.94 -0.54 1.45", "Ir6 1.05 -0.60 -2.19", "Ir7 -1.74 -0.62 -2.10", "C 0.42 -0.25 2.76", "H 2.14 -2.17 2.04", "H 2.58 -1.42 0.50", "H 2.97 -0.60 2.02", "H -0.55 0.26 2.70", "H 1.10 0.40 3.35", "H 0.27 -1.17 3.36", "C 1.05 2.50 0.59", "C -1.29 2.67 0.69", "H 1.04 2.44 1.69", "H 1.14 3.56 0.29", "H 1.93 1.96 0.23", "H -1.17 3.74 0.50", "H -2.26 2.38 0.30", "H -1.28 2.51 1.78", "N -1.76 -0.79 0.07", "C -1.64 -2.16 0.59", "H -3.19 0.77 0.30", "H -2.82 -0.16 1.78", "H -3.83 -0.86 0.49", "H -0.74 -2.65 0.23", "H -2.51 -2.77 0.29", "H -1.60 -2.12 1.69", "Ir -0.33 1.82 -2.10", "Ir 2.41 1.76 -2.26", "Ir -0.32 -2.96 -2.26", "Ir -4.40 -5.26 -2.26", "Ir -3.07 -2.95 -2.26", "Ir -0.34 0.20 -4.34", "Ir 2.37 -2.93 -2.25", "Ir 3.72 -0.59 -2.25", "Ir -4.43 -0.60 -2.25", "Ir 1.01 -2.15 -4.43", "Ir 2.37 0.20 -4.43", "Ir -3.08 1.78 -2.25", "Ir -3.02 0.19 -4.39", "Ir -1.69 -2.14 -4.40", "Ir 3.72 -5.25 -2.25"]}, "run_times": ["the ground state of a slab in VASP, in PBEsol and then RPBE and then r²SCAN (92 atoms): 4,250 s on 16 vCPUs (AMD EPYC).", "a core hole of a slab in VASP, in PBEsol and then RPBE and then r²SCAN, 7 runs (92 atoms): 1,822 to 3,929 s each on 16 vCPUs (AMD EPYC, Intel Xeon)."]}